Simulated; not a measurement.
{"formula": "Ta4Nb4W", "space_group": "I4/mmm", "property": "orbital make-up of the electronic states", "method": {"name": "r²SCAN, with Löwdin's projections of the states", "program": "our DFT code", "known_error": "In our tests on 61 crystals, our DFT code and VASP agreed within 0.05 eV on a centre and 1 point on a share nine times in ten, but another choice of orbitals often changes a share by 10 to 60% of itself, and typically moves a centre by 0.1 eV, or by 0.3 for an early metal's d and 0.7 for a metal's p."}, "notes": ["Our DFT code projects the states on free atoms' orbitals, made orthogonal by Löwdin's method, and our own script averages over energy, so counts and shares are approximate.", "A shell's centre is the mean energy of the middle 80% of its filled states, over all its element's atoms, and its marks are the means around their 10% and 90% points. Its count includes its share of the bonds, so a formally empty shell has one too.", "Energies are from the Fermi level, and states are counted down to −17 eV. A shell may have gaps between its marks, so its centre is a mean and needn't be a level. Weight in a distant band can pull a mark far out, and the centre too.", "Densities of states are of both spins, and are converged to about 5%, except beside narrow peaks and in dips. Those at the Fermi level are averaged over about 0.1 eV, so beside a steep edge they take in its tail.", "The rest of the states lies in shells that aren't named, such as most elements' outer s, or in no orbital, as between the atoms. Most metals' empty p shells aren't projected on, so their neighbours' counts and shares take in part of that weight.", "These states are calculated without spin–orbit coupling, which would split Ta 5d and W 5d."], "structure": {"cell": {"a": 9.878, "c": 3.273}, "sites": [["Ta", "8h", 0.3377, 0.3377, 0], ["Nb", "8i", 0.3344, 0, 0], ["W", "2a", 0, 0, 0]], "relaxed_in": "r²SCAN", "starting_structure": "a calculated one from the Alexandria database"}, "values": {"filled_shells": {"Ta 5d": {"electrons_per_atom": 3.9, "centre_eV": -1.81, "lower_mark_eV": -3.7, "upper_mark_eV": -0.3}, "Nb 4d": {"electrons_per_atom": 4.3, "centre_eV": -1.67, "lower_mark_eV": -3.6, "upper_mark_eV": -0.3}, "W 5d": {"electrons_per_atom": 5.0, "centre_eV": -2.02, "lower_mark_eV": -3.9, "upper_mark_eV": -0.5}}, "states_at_the_fermi_level_per_eV_per_atom": 1.13, "mean_states_per_eV_per_atom_in_ranges_from_the_fermi_level": {"−1.5 to 0 eV": 1.4, "−0.3 to 0 eV": 1.4, "0 to 0.3 eV": 1.03, "0 to 1.5 eV": 0.56}, "shares_at_the_fermi_level_percent": {"Nb 4d": 40, "Ta 5d": 37, "W 5d": 8, "the rest": 15}, "states_at_the_fermi_level_per_eV_per_atom_of_its_element": {"Ta 5d": 0.94, "Nb 4d": 1.02, "W 5d": 0.77}}, "ground_state": {"method": "r²SCAN", "program": "our DFT code", "energy_above_hull_meV_per_atom": 3, "magnetic_order": "none"}, "notes_on_the_results": {"notes": ["Within 1.5 eV of the Fermi level the density of states, per eV and atom and averaged over about 0.1 eV, is highest (1.68) at −0.40 eV. It stays above half of that from −1.93 to +0.38 eV, which reaches beyond those 1.5 eV. Within 1.5 eV of the Fermi level it is lowest (0.31) at +1.05 eV."]}, "run_times": {"this_property": ["Our DFT code, r²SCAN single point with density of states (9 atoms, 11×11×11 k-mesh, 21×21×21 k-mesh for the density of states): 41 s on 16 vCPUs (AMD EPYC)."]}}